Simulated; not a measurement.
{"material": "amorphous SiO₂/largely crystalline HfO₂ with an oxide layer of Sc, at 10.9×10¹⁴ cations/cm²", "family": "thinner and thicker dipole layers between amorphous silica and largely crystalline hafnia", "design": {"dopant": "Sc", "codopant": null, "share": 50, "cations": 12}, "added_cations_1e14_per_cm2": {"Sc": 10.88}, "method": "Learned potentials made this structure. NEP89 quenched the two films, and PET-MAD relaxed them, and then, with every mass set to 25 u, melted the middle of the stack at 5000 K, held it at 3200 K for 4.5 ps, cooled it to 1400 K in 9 ps and then to 100 K, and relaxed it. r²SCAN at 500 eV (PAW, Γ point, dipole correction) then relaxed it for up to 12 steps, towards 0.12 eV/Å. Atoms tagged 0 stayed where the potentials put them, and those tagged 2 moved as one body. The undoped stacks' and crystalline oxides' values were calculated beforehand in the DFT code, with the same PAW files. A threshold shift is the vacuum step of a blank, which is the same stack with a layer of HfO₂, less this stack's. The blank's layer has as many cations as this one. What HSE06 adds to the blank is taken from a blank with eight. No cell was tested for whether bonds still join the silica to the hafnia.", "check_against_measurements": "At this dose the method failed its check. With La, Al and Y, mean shifts from the blank were 0.37 V off, where predicting no shift gives 0.29, though the three came out in the measured order. From the stack with no layer, which wasn't the check's zero, they were 0.20 V off. The measured values were interpolated or scaled from other doses, and the other elements and quantities are unchecked at this one. Measured with Sc alone, in other stacks: −0.05 V for a whole film of its oxide, with fixed charge taken out (Adachi et al., ECS Transactions 11(4), 157, 2007).", "limits": "There is no silicon channel, gate metal or fixed charge, and the layer was put at the interface by hand. The potentials have no explicit long-range electrostatics. PET-MAD's energies favour large dipoles more than r²SCAN's do, so it probably exaggerates differences between layers. The slab's free faces can set its gap. The melt's height is fixed by an assumed volume for each oxide, which the added thickness mostly repeats.", "note": "This is one small glass. Its step scatters from glass to glass by 0.6 to 1.2 V, depending on the layer, so only the mean of many is a prediction. A state's shares are as the DFT code divides it among the atoms, and another division would give other shares.", "zero_of_the_shifts": "The blank only adds HfO₂ to HfO₂, which should shift nothing, yet its vacuum step lies 0.41 ± 0.05 V from that of the stack with no layer, for an unknown cause. So the zero of these shifts is unsure by about that much, and those from the blank were mostly more negative than the measured ones. This layer's mean shift is negative from the blank and positive from the stack with no layer, so the calculation doesn't show which way it moves a threshold.", "threshold_shift_of_all_cells_V": {"mean": -0.152, "standard_error": 0.078, "cells": 127, "mean_from_the_stack_with_no_layer": 0.263}, "r2SCAN": {"vacuum_step_hafnia_less_silica_eV": -1.423, "slab_gap_eV": 4.102, "highest_filled_state_shares": {"O": 0.93, "Si": 0.0, "Hf": 0.0, "Sc": 0.07}, "lowest_empty_state_shares": {"O": 0.39, "Si": 0.0, "Hf": 0.6, "Sc": 0.0}, "threshold_shift_V": -0.25, "largest_force_left_eV_per_angstrom": 0.086, "dopants": {"Sc": {"effective_coordination_number": 4.79, "oxygen_bond_angstrom": 2.07, "share_of_its_oxygens_on_Si": 0.36, "share_of_its_oxygens_on_Hf": 0.42}}, "Si_O_Si_bridges": 42, "oxygens_on_one_Si": 12, "O_O_bonds": 0}, "structure_from_the_learned_potentials": {"cell_angstrom": [10.5, 10.5, 30.0], "elements": "O O O O O Si Si O Si Si Si Si O O O O O O Si O O O Si O Si Si O Si Si O O O O O O Si O O O O Si O O O O Si Si Si O O O Si Si Si O O O O O O O Si O O O Si O O Si Si O O Hf O O O Hf Hf O O O O Hf O O Hf O O Hf O Hf O O O Hf O O O O O Hf Hf O O O O O O O Hf O O O O O O O Hf Hf Hf Hf O O O O O Hf O O Hf Hf O O Hf Hf O O Hf Hf O Hf Hf O O O O O Sc O O Sc O Sc O O O Sc O Sc Sc O O O Sc O O O O Sc Sc Sc Sc Sc O", "tags": "000111011101001011000011101100111010001100010100101011000010011110001111122112112121112111222211122221122222211211121122211122222212112112111221111111111111111111111111111111", "positions_angstrom": [[0.65, 7.372, 8.724], [7.923, 1.244, 8.953], [8.606, 9.774, 5.94], [1.529, 3.901, 18.986], [3.011, 0.17, 10.996], [7.936, 6.7, 10.13], [7.054, 9.508, 6.382], [6.658, 7.036, 11.054], [8.069, 2.82, 9.298], [5.204, 7.626, 11.478], [3.577, 5.791, 7.315], [5.362, 10.021, 13.293], [9.646, 9.429, 8.247], [1.666, 3.479, 5.388], [9.012, 7.897, 10.227], [0.365, 2.667, 7.486], [0.804, 1.505, 11.351], [2.288, 5.838, 11.354], [6.63, 6.561, 7.118], [2.725, 1.775, 7.009], [2.504, 6.864, 6.716], [7.392, 6.573, 8.562], [2.94, 1.68, 16.098], [8.944, 0.955, 12.271], [9.296, 5.053, 12.44], [6.426, 0.661, 8.69], [5.512, 0.482, 9.993], [9.809, 2.127, 11.642], [10.016, 9.482, 6.679], [9.395, 3.806, 5.615], [9.348, 2.846, 10.253], [3.778, 7.995, 16.648], [4.95, 1.002, 12.631], [0.58, 0.2, 6.496], [5.72, 3.9, 12.459], [1.262, 1.297, 7.499], [8.175, 3.65, 7.928], [7.003, 2.709, 5.689], [6.708, 3.303, 10.048], [4.069, 7.45, 10.316], [0.353, 3.848, 6.339], [1.536, 0.612, 8.928], [5.041, 6.431, 7.406], [4.208, 2.567, 10.836], [3.737, 4.37, 6.569], [1.832, 5.666, 12.924], [5.783, 1.675, 5.998], [3.136, 2.977, 6.004], [9.856, 3.483, 12.621], [4.432, 2.27, 5.271], [2.096, 6.87, 14.029], [7.929, 3.869, 6.342], [3.418, 5.946, 10.207], [1.469, 0.3, 10.498], [6.676, 9.743, 7.955], [6.801, 7.912, 6.213], [5.627, 1.62, 7.632], [6.175, 0.134, 5.556], [4.77, 6.778, 12.797], [0.434, 5.36, 6.956], [0.163, 8.031, 6.263], [10.268, 8.539, 9.457], [0.641, 9.392, 10.541], [8.7, 5.458, 10.938], [5.949, 7.164, 15.092], [0.928, 6.899, 7.169], [2.892, 5.455, 8.746], [7.207, 5.324, 6.231], [4.414, 0.963, 11.063], [5.407, 3.696, 10.901], [4.745, 5.031, 10.35], [0.166, 5.86, 12.9], [10.318, 2.586, 19.244], [1.534, 0.111, 22.716], [10.278, 8.216, 24.726], [6.921, 6.569, 21.115], [7.055, 7.74, 19.4], [3.281, 1.527, 23.2], [1.559, 1.39, 19.187], [10.259, 0.952, 20.957], [6.782, 0.157, 24.671], [2.82, 0.246, 16.814], [10.279, 6.776, 23.203], [6.7, 8.176, 17.514], [3.276, 4.034, 20.793], [8.619, 5.13, 20.653], [5.03, 7.89, 22.913], [1.183, 6.342, 18.703], [1.633, 10.466, 20.546], [5.012, 3.871, 18.941], [5.03, 9.364, 24.301], [8.541, 5.362, 22.717], [3.28, 0.158, 24.672], [8.527, 7.888, 22.915], [3.283, 2.645, 19.377], [3.259, 1.241, 21.101], [8.355, 10.144, 16.194], [6.776, 8.216, 24.729], [5.03, 2.642, 22.909], [6.782, 5.406, 24.672], [5.03, 4.113, 24.3], [1.521, 5.366, 20.58], [5.292, 6.687, 19.147], [10.283, 5.407, 24.676], [3.28, 5.408, 24.674], [3.281, 8.218, 24.727], [8.541, 0.11, 22.717], [1.533, 5.36, 22.717], [10.282, 0.156, 24.674], [10.237, 7.714, 18.367], [4.998, 1.378, 19.166], [8.531, 2.639, 22.914], [8.619, 6.366, 18.969], [8.878, 8.896, 19.482], [5.092, 4.408, 14.8], [1.53, 7.889, 22.916], [10.303, 6.499, 21.081], [2.565, 9.069, 17.702], [3.279, 6.778, 23.202], [6.778, 6.777, 23.203], [1.531, 9.363, 24.302], [1.688, 2.017, 15.151], [3.759, 5.336, 16.927], [6.726, 2.469, 17.268], [5.035, 0.114, 22.716], [10.282, 2.966, 24.724], [8.531, 9.362, 24.302], [6.779, 2.968, 24.725], [1.533, 2.639, 22.912], [1.533, 4.112, 24.301], [8.404, 0.014, 20.568], [3.283, 2.967, 24.726], [4.127, 9.498, 14.158], [4.972, 5.298, 20.569], [6.78, 1.529, 23.201], [10.304, 3.91, 20.808], [8.541, 3.852, 18.962], [8.534, 4.112, 24.301], [4.948, 0.027, 20.584], [6.804, 1.325, 21.03], [6.722, 2.675, 19.315], [10.282, 1.526, 23.2], [5.032, 5.363, 22.715], [3.217, 6.502, 21.08], [5.396, 9.166, 11.884], [9.329, 8.526, 14.334], [8.513, 1.294, 19.02], [7.643, 8.381, 15.708], [4.316, 2.001, 15.295], [0.267, 5.029, 15.938], [0.061, 3.073, 15.153], [3.092, 2.833, 17.283], [1.903, 4.927, 17.255], [0.946, 8.245, 16.737], [6.783, 9.947, 14.034], [6.762, 4.104, 20.774], [8.398, 1.462, 16.801], [9.02, 1.883, 14.922], [0.065, 7.199, 15.059], [6.231, 5.586, 13.735], [2.433, 4.259, 13.43], [8.216, 5.38, 13.583], [0.984, 9.127, 19.212], [4.134, 3.156, 13.628], [9.144, 7.068, 16.619], [10.089, 2.685, 17.206], [3.428, 9.544, 19.686], [6.572, 9.359, 20.486], [8.715, 0.037, 14.039], [5.117, 3.668, 16.665], [5.31, 6.67, 17.087], [8.591, 5.118, 17.237], [3.941, 7.652, 14.6], [6.729, 5.156, 16.892]]}, "structure_after_r2SCAN": {"cell_angstrom": [10.5, 10.5, 30.0], "elements": "O O O O O Si Si O Si Si Si Si O O O O O O Si O O O Si O Si Si O Si Si O O O O O O Si O O O O Si O O O O Si Si Si O O O Si Si Si O O O O O O O Si O O O Si O O Si Si O O Hf O O O Hf Hf O O O O Hf O O Hf O O Hf O Hf O O O Hf O O O O O Hf Hf O O O O O O O Hf O O O O O O O Hf Hf Hf Hf O O O O O Hf O O Hf Hf O O Hf Hf O O Hf Hf O Hf Hf O O O O O Sc O O Sc O Sc O O O Sc O Sc Sc O O O Sc O O O O Sc Sc Sc Sc Sc O", "tags": "000111011101001011000011101100111010001100010100101011000010011110001111122112112121112111222211122221122222211211121122211122222212112112111221111111111111111111111111111111", "positions_angstrom": [[0.65, 7.372, 8.724], [7.923, 1.244, 8.953], [8.606, 9.774, 5.94], [1.394, 3.732, 18.861], [3.007, 0.135, 10.981], [7.938, 6.669, 10.121], [7.054, 9.508, 6.382], [6.671, 6.986, 11.06], [8.079, 2.814, 9.289], [5.213, 7.581, 11.446], [3.577, 5.791, 7.315], [5.32, 9.973, 13.253], [9.646, 9.429, 8.247], [1.666, 3.479, 5.388], [9.017, 7.862, 10.229], [0.365, 2.667, 7.486], [0.806, 1.473, 11.357], [2.269, 5.863, 11.3], [6.63, 6.561, 7.118], [2.725, 1.775, 7.009], [2.504, 6.864, 6.716], [7.392, 6.573, 8.562], [2.779, 1.566, 15.931], [8.917, 0.876, 12.175], [9.249, 4.981, 12.395], [6.426, 0.661, 8.69], [5.506, 0.456, 9.978], [9.793, 2.064, 11.603], [10.016, 9.482, 6.679], [9.395, 3.806, 5.615], [9.376, 2.822, 10.222], [3.674, 7.885, 16.539], [4.949, 0.96, 12.59], [0.58, 0.2, 6.496], [5.721, 3.847, 12.419], [1.262, 1.297, 7.499], [8.175, 3.65, 7.928], [7.003, 2.709, 5.689], [6.709, 3.281, 10.028], [4.102, 7.433, 10.26], [0.353, 3.848, 6.339], [1.536, 0.612, 8.928], [5.041, 6.431, 7.406], [4.194, 2.539, 10.807], [3.737, 4.37, 6.569], [1.788, 5.606, 12.843], [5.783, 1.675, 5.998], [3.136, 2.977, 6.004], [9.8, 3.407, 12.607], [4.432, 2.27, 5.271], [2.034, 6.784, 13.963], [7.929, 3.869, 6.342], [3.429, 5.942, 10.19], [1.466, 0.276, 10.49], [6.676, 9.743, 7.955], [6.801, 7.912, 6.213], [5.627, 1.62, 7.632], [6.175, 0.134, 5.556], [4.727, 6.71, 12.727], [0.434, 5.36, 6.956], [0.163, 8.031, 6.263], [10.258, 8.527, 9.454], [0.634, 9.375, 10.538], [8.678, 5.394, 10.892], [5.856, 7.081, 15.009], [0.928, 6.899, 7.169], [2.892, 5.455, 8.746], [7.207, 5.324, 6.231], [4.401, 0.936, 11.035], [5.4, 3.665, 10.866], [4.74, 5.004, 10.33], [0.123, 5.789, 12.806], [10.178, 2.437, 19.092], [1.388, -0.11, 22.574], [10.132, 7.995, 24.584], [6.796, 6.379, 20.98], [6.94, 7.569, 19.28], [3.135, 1.306, 23.058], [1.406, 1.217, 19.028], [10.121, 0.766, 20.825], [6.637, -0.064, 24.529], [2.651, 0.12, 16.62], [10.133, 6.555, 23.061], [6.582, 8.049, 17.416], [3.14, 3.837, 20.66], [8.474, 4.954, 20.51], [4.884, 7.669, 22.771], [1.001, 6.154, 18.558], [1.482, 10.304, 20.395], [4.869, 3.7, 18.798], [4.885, 9.142, 24.159], [8.396, 5.141, 22.575], [3.134, -0.063, 24.531], [8.381, 7.667, 22.773], [3.139, 2.468, 19.229], [3.111, 1.054, 20.952], [8.371, 10.001, 16.123], [6.631, 7.995, 24.587], [4.884, 2.421, 22.767], [6.636, 5.186, 24.53], [4.885, 3.892, 24.158], [1.378, 5.184, 20.436], [5.184, 6.511, 19.023], [10.137, 5.186, 24.534], [3.135, 5.187, 24.532], [3.135, 7.997, 24.585], [8.396, -0.111, 22.575], [1.387, 5.139, 22.575], [10.137, -0.065, 24.532], [10.11, 7.57, 18.221], [4.857, 1.208, 19.013], [8.385, 2.418, 22.772], [8.497, 6.206, 18.828], [8.761, 8.728, 19.377], [4.956, 4.34, 14.711], [1.384, 7.668, 22.774], [10.156, 6.3, 20.952], [2.429, 8.958, 17.547], [3.133, 6.557, 23.06], [6.632, 6.556, 23.061], [1.385, 9.142, 24.16], [1.526, 1.922, 14.996], [3.625, 5.2, 16.844], [6.581, 2.316, 17.132], [4.889, -0.106, 22.574], [10.137, 2.745, 24.582], [8.385, 9.141, 24.16], [6.633, 2.746, 24.584], [1.388, 2.418, 22.771], [1.387, 3.891, 24.16], [8.261, -0.151, 20.421], [3.137, 2.746, 24.584], [4.049, 9.444, 14.056], [4.832, 5.105, 20.42], [6.634, 1.308, 23.059], [10.157, 3.719, 20.669], [8.391, 3.692, 18.833], [8.388, 3.891, 24.159], [4.806, -0.145, 20.426], [6.653, 1.146, 20.885], [6.576, 2.5, 19.176], [10.136, 1.305, 23.058], [4.886, 5.142, 22.573], [3.07, 6.312, 20.928], [5.422, 9.116, 11.853], [9.229, 8.404, 14.203], [8.383, 1.136, 18.877], [7.553, 8.28, 15.63], [4.169, 1.905, 15.157], [0.17, 4.916, 15.781], [-0.096, 2.988, 14.986], [2.933, 2.691, 17.14], [1.766, 4.772, 17.119], [0.824, 8.097, 16.599], [6.717, 9.89, 14.035], [6.613, 3.916, 20.638], [8.276, 1.34, 16.663], [8.881, 1.766, 14.797], [-0.039, 7.07, 14.934], [6.172, 5.498, 13.704], [2.378, 4.182, 13.289], [8.18, 5.297, 13.547], [0.865, 8.952, 19.072], [4.068, 3.083, 13.509], [9.014, 6.92, 16.473], [9.928, 2.634, 17.057], [3.3, 9.402, 19.494], [6.432, 9.194, 20.332], [8.668, -0.092, 13.937], [4.981, 3.527, 16.545], [5.183, 6.534, 16.977], [8.476, 4.965, 17.104], [3.868, 7.595, 14.499], [6.61, 5.012, 16.749]]}, "run_times": ["melt and quench of 2 cells with the learned potential PET-MAD, 64 runs (174 atoms): 2,165 to 7,647 s each on 4 vCPUs (AMD EPYC, Intel Xeon).", "r²SCAN relaxation, 128 runs (174 atoms): 92 to 1,336 s each on 16 vCPUs (AMD EPYC, Intel Xeon).", "HSE06 single point, 4 runs (174 atoms): 486 to 856 s each on 16 vCPUs (AMD EPYC, Intel Xeon)."]}